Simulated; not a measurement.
{"molecule": "V(CF3)Cl3", "what": "The cross section and rate for the ionisation of trichloro(trifluoromethyl)vanadium by electrons, with its polarisability, in the gas", "formula": "CCl3F3V", "ligands": {"CF3": "trifluoromethyl"}, "about": "Each species is calculated as one molecule in vacuum, in its lowest form found. Molecules are chosen to fill series, and some have never been made.", "series": ["The ions of M(CF3)Cl3, in the gas", "The ions of VCl3X, in the gas"], "method": {"structure": "The lowest form found of the neutral, a doublet, from starts that the learned potential OrbMol-v2 proposed. It was relaxed in ωB97X-D3(BJ), in PySCF.", "cross_section": "The binary-encounter-Bethe (BEB) model of Kim and Rudd (Phys. Rev. A 50, 3954), a formula with no fitted constant, on the binding and kinetic energies of Hartree–Fock orbitals from PySCF 2.15.1. Those are in def2-TZVP. The level with the largest share (52%) of the orbital that ωB97X-D3(BJ)'s ion lacks is moved to ωB97M-V's vertical ionisation energy, as is any that lies above that, and the others keep Hartree–Fock's energies, which are often too deep. The rates depend strongly on those levels, so they're rougher than the peak. It's the total over all the ions that a collision gives, but leaves out excitation followed by autoionisation. Orbitals of like energies are listed together. Atoms beyond Ne have that basis uncontracted, and SBKJC core potentials, after Huo and Kim (Chem. Phys. Lett. 319, 576). Ionisation from those cores is left out.", "on_G₀W₀'s_levels": "The same sum, on ωB97X-D3(BJ)'s orbitals in that basis, with their binding energies from PySCF's G₀W₀ (density-fitted, by analytic continuation), and with no level moved. Each estimates a band of the photoelectron spectrum, without spin–orbit coupling, though beyond about 20 eV a real band often breaks up into satellites. Levels that DFT puts deeper than 40 eV only keep DFT's energies, and are marked so. A level's make-up is Löwdin's, in the free atoms' orbitals. Each spin has levels of its own, which only roughly stand for the ion's multiplets.", "dipole_and_polarisability": "ωB97M-V without its VV10 term, in PySCF, with all electrons in x2c-TZVPPall and diffuse functions. The polarisability is the electronic part alone, from the dipole in small static fields."}, "checks_against_measurements": ["On 1 measured peak cross section of a transition metal's compound, BEB on Hartree–Fock's levels is off by 0.30 Å² (2.0%), but that is too few to judge. BEB on G₀W₀'s levels is off by 9.7%.", "The rates, and the cross sections away from the peak, aren't checked.", "On 23 measured first photoelectron bands of transition metals' compounds (mostly closed shells), G₀W₀ is off by a mean of 0.25 eV (2.6%) and at most 0.7 eV, which passes the limit of 5% that was set beforehand. Their deeper levels aren't checked.", "On 16 measured polarisabilities (of hydrides, halides, three metallocenes and OsO4), ωB97M-V is off by a mean of 0.31 Å³ (3.6%), which passes the limit of 6% that was set beforehand, as do its trends. It had no case like this one, so this counts as unchecked."], "vertical_ionisation_energy_eV": {"ωB97M-V": 9.87, "PBE0-D3(BJ)": 9.66, "r²SCAN-D4": 9.11, "B2GP-PLYP-D3(BJ)": 8.87}, "Hartree–Fock_orbitals_[binding_eV,kinetic_eV,electrons]": [[12.7, 31.7, 2], [12.9, 24.3, 1], [13.4, 24.1, 2], [13.4, 40.2, 1], [13.7, 28.4, 1], [14.0, 25.0, 3], [14.2, 23.6, 2], [14.4, 43.7, 1], [14.9, 32.5, 3], [15.0, 37.5, 1], [15.2, 63.6, 1], [15.8, 36.8, 1], [16.6, 67.1, 1], [18.3, 120.6, 1, "moved to the ionisation energy"], [18.8, 94.9, 2], [19.2, 91.4, 4], [20.1, 84.8, 2], [20.5, 85.7, 2], [22.5, 68.7, 1], [23.4, 75.8, 4], [23.6, 65.9, 1], [26.9, 81.8, 1], [27.8, 79.6, 1], [30.0, 16.4, 5], [30.5, 15.8, 1], [45.6, 105.3, 4], [48.1, 92.0, 2], [57.5, 74.6, 2], [59.3, 74.8, 1], [62.0, 75.4, 2], [63.2, 75.4, 1], [91.3, 41.3, 1], [94.9, 41.4, 1], [314.3, 436.5, 2], [717.9, 1013.4, 6]], "BEB_cross_section_Å²": {"10 eV": 0.00315, "12 eV": 0.056, "15 eV": 0.78, "20 eV": 3.71, "30 eV": 8.48, "50 eV": 13.2, "70 eV": 14.7, "100 eV": 15.0, "200 eV": 12.7, "500 eV": 7.93, "1000 eV": 4.93}, "its_peak": {"eV": 90, "Å²": 15.0}, "BEB_rate_coefficient_for_Maxwellian_electrons_m³_per_s": {"kT = 2 eV": {"value": 1.2e-16, "with_the_methods'_highest_and_lowest_ionisation_energies": [1.2e-16, 1.4e-16]}, "kT = 3 eV": {"value": 1.5e-15, "with_the_methods'_highest_and_lowest_ionisation_energies": [1.5e-15, 1.6e-15]}, "kT = 5 eV": {"value": 1.3e-14, "with_the_methods'_highest_and_lowest_ionisation_energies": [1.3e-14, 1.3e-14]}, "kT = 10 eV": {"value": 8.2e-14, "with_the_methods'_highest_and_lowest_ionisation_energies": [8.2e-14, 8.3e-14]}}, "on_G₀W₀'s_levels": {"G₀W₀_levels_[binding_eV,kinetic_eV,electrons,make-up]": [[10.2, 86.0, 1, "58% Cl 3p, 40% V 3d"], [11.8, 80.5, 2, "39% F 2p, 24% V 3d"], [12.1, 24.9, 2, "99% Cl 3p"], [12.6, 28.3, 2, "89% Cl 3p"], [12.9, 28.6, 3, "91% Cl 3p"], [13.1, 25.1, 2, "94% Cl 3p"], [13.4, 28.7, 2, "85% Cl 3p"], [13.5, 58.5, 1, "58% Cl 3p, 36% V 3d"], [13.8, 35.5, 1, "80% Cl 3p"], [13.8, 51.7, 1, "59% Cl 3p, 38% V 3d"], [13.9, 38.2, 2, "76% Cl 3p"], [14.5, 32.6, 1, "81% Cl 3p"], [14.5, 36.8, 1, "76% Cl 3p"], [15.4, 96.4, 2, "100% F 2p"], [16.0, 90.1, 4, "96% F 2p"], [17.0, 85.3, 4, "99% F 2p"], [19.4, 62.0, 2, "61% F 2p, 29% C 2p"], [20.3, 77.7, 4, "75% F 2p"], [23.4, 84.7, 2, "57% F 2p, 20% F 2s"], [25.4, 16.9, 4, "93% Cl 3s"], [25.8, 16.0, 2, "86% Cl 3s"], [38.2, 105.8, 4, "82% F 2s"], [40.6, 90.5, 2, "69% F 2s, 20% C 2s"], [50.8, 74.0, 2, "98% V 3p", "DFT's"], [52.4, 74.4, 4, "98% V 3p", "DFT's"], [79.5, 40.9, 2, "97% V 3s", "DFT's"], [286.5, 435.9, 2, "100% C 1s", "DFT's"], [675.2, 1012.8, 6, "100% F 1s", "DFT's"]], "BEB_cross_section_Å²": {"12 eV": 0.0652, "15 eV": 1.45, "20 eV": 5.09, "30 eV": 10.8, "50 eV": 16.0, "70 eV": 17.5, "100 eV": 17.7, "200 eV": 14.8, "500 eV": 9.13, "1000 eV": 5.65}, "its_peak": {"eV": 86, "Å²": 17.8}, "BEB_rate_coefficient_for_Maxwellian_electrons_m³_per_s": {"kT = 2 eV": 1.9e-16, "kT = 3 eV": 2.1e-15, "kT = 5 eV": 1.7e-14, "kT = 10 eV": 1e-13}, "agreement": "Its first level, at 10.22 eV, is 4% above ωB97M-V's vertical ionisation energy. Its peak is 18% above that on Hartree–Fock's levels, and its rate at kT = 3 eV is 47% above theirs."}, "in_ωB97M-V": {"dipole_moment_D": 1.48, "mean_polarisability_Å³": 14.8}, "atoms_in_ωB97X-D3(BJ)_Å": "V 0.000 0.000 0.000; F 1.030 0.661 2.574; C 0.766 -0.440 1.855; F 1.888 -1.172 1.787; F -0.163 -1.157 2.512; Cl -1.815 1.005 0.451; Cl 1.610 1.127 -0.754; Cl -0.370 -1.917 -0.834", "run_times": ["ωB97X-D3(BJ) relaxations of a neutral species, with its vibrations, and its single points in four functionals and with spin–orbit coupling, and its ions at that structure, its Hartree–Fock orbitals and its dipole in small fields, in PySCF (8 atoms): 1,866 s on 8 vCPUs (AMD EPYC).", "ωB97X-D3(BJ) single points of a neutral and its cation, with the neutral's Hartree–Fock orbitals and G0W0 levels, in PySCF (8 atoms): 298 s on 8 vCPUs (AMD EPYC)."]}